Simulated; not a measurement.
{"material": "amorphous Al₈₂Hf₁₈ oxide", "family": "amorphous high-κ oxides", "design": {"base": "Al", "second": "Hf", "second_percent": 18, "third": null, "third_percent": 0, "fourth": null, "fourth_percent": 0, "nitrogen": 0}, "nominal_atomic_percent": {"Al": 31.66, "Hf": 6.95, "O": 61.39}, "method": "One cell of this glass, which learned potentials quenched from the melt and DFT then relaxed. One cell's values scatter about the glass's. Springs kept the hot anions from pairing. So fast a quench leaves more disorder than a real glass has, and the composition may really crystallise or unmix. VASP then calculated the cells in r²SCAN+rVV10 at one k-point, without spin. A cell counts as relaxed if no force is over 0.15 eV/Å. A learned potential proposes how the ions follow a strain or a field, and directions in which it slides are pinned. That can leave one cell's modulus a fifth too high. The moduli are Voigt's averages, an upper bound. Neighbours are counted within 1.32 times the cation's usual distance to its three nearest anions, and their means are over the cations. The mean bond length averages each kind of bond's median. The formation energy is from the elements' crystals and molecules, whose runs had their own cutoff and k-meshes, with no correction. The electrons' responses are plain r²SCAN's. The spectrum is of independent electrons on a finer mesh, with the empty bands raised by HSE06's shift. Tauc's line is fitted where α is 30,000 to 200,000 per cm, and no gap is given where it ends well below the cells' lowest transitions. The index is at 633 nm, from ε∞ in a finite field, with that spectrum's dispersion.", "check_against_measurements": {"summary": "Against measurements on dense films and bulk glasses of oxides and oxynitrides, this method's mean error, and its root-mean-square error in a change, were: density 1% low and 5% (45 cases); Young's modulus 18% low and 21% (29 cases); index 1% high and 3% (34 cases); dielectric constant κ 3% low and 37% (76 cases); Tauc gap 13% low and 23% (31 cases, and 1 with no value). Over amorphous materials of all sorts, they were 1% high and 2% for 50 bond lengths, and 1% high and 13% for 53 coordination numbers. No formation energy or thermal conductivity was compared.", "properties": {"density": {"bar": "met", "least_change_taken_as_resolved": "12%"}, "Young's modulus": {"bar": "missed, with an error in a change of 21% (23% among films), against a bar of 11% and 64% for predicting no change", "least_change_taken_as_resolved": "26%"}, "refractive index": {"bar": "missed, with an error in a change of 4.1% among films, against a bar of 3.5% and 19% for predicting no change", "least_change_taken_as_resolved": "7%"}, "dielectric constant κ": {"bar": "missed, with an error in a change of 37% (45% among films), against a bar of 15% and 90% for predicting no change", "least_change_taken_as_resolved": "57%"}, "Tauc gap": {"bar": "missed, with an error in a change of 23%, against a bar of 9% and 39% for predicting no change", "least_change_taken_as_resolved": "26%"}, "mean bond length": {"bar": "missed, with an error in a change of 2.7% among films, against a bar of 2% and 22% for predicting no change", "least_change_taken_as_resolved": "4%"}, "mean coordination number": {"bar": "missed, with an error in a change of 13% (15% among films), against a bar of 10% and 69% for predicting no change", "least_change_taken_as_resolved": "17%"}}}, "atoms_in_the_cell": {"Al": 32, "Hf": 7, "O": 62}, "density_g_per_cm3": 4.606, "youngs_modulus_gpa": 146.333, "mean_coordination": 4.846, "mean_bond_length_angstrom": 1.869, "formation_energy_ev_per_atom": -3.315, "static_dielectric_constant": 10.71, "refractive_index": 1.765, "tauc_gap_ev": 5.822, "bulk_modulus_gpa": 128.334, "shear_modulus_gpa": 55.854, "electronic_dielectric_constant": 3.059, "hse06_gap_between_levels_at_gamma_ev": 5.485, "failures": [], "structure_from_the_learned_potential": {"cubic_cell_side_angstrom": 10.386, "positions_angstrom": {"Al": [[0.463, 0.635, 9.381], [2.126, 5.837, 0.595], [5.57, 4.267, 8.228], [2.866, 7.514, 4.155], [7.471, 7.518, 6.237], [2.901, 5.837, 8.254], [8.263, 1.999, 4.011], [10.351, 8.027, 4.987], [2.144, 8.784, 0.102], [0.136, 7.05, 8.801], [4.13, 1.646, 6.642], [0.25, 5.181, 6.585], [9.131, 8.53, 0.514], [4.797, 8.796, 5.333], [3.996, 0.939, 1.366], [5.424, 6.082, 4.096], [0.934, 5.314, 3.772], [0.881, 1.99, 4.488], [8.038, 9.328, 8.45], [5.133, 10.38, 8.995], [5.961, 6.827, 8.966], [8.211, 5.521, 4.259], [7.408, 3.208, 10.075], [7.055, 6.084, 1.281], [9.801, 10.336, 6.243], [8.208, 4.685, 7.571], [6.266, 3.428, 5.407], [9.87, 2.368, 7.619], [3.446, 0.56, 4.183], [7.084, 0.233, 1.175], [6.84, 0.559, 6.312], [9.609, 1.985, 1.37]], "Hf": [[2.926, 2.783, 9.218], [7.744, 9.341, 3.726], [3.051, 4.143, 5.488], [4.619, 8.274, 1.68], [2.603, 9.034, 7.366], [0.541, 9.775, 2.572], [9.767, 5.166, 1.198]], "O": [[7.751, 4.511, 0.899], [6.609, 0.184, 8.013], [0.403, 1.453, 6.095], [7.739, 9.544, 10.248], [7.953, 1.783, 0.698], [1.245, 3.714, 4.529], [6.319, 9.689, 5.199], [8.982, 9.432, 2.074], [5.393, 0.325, 0.377], [5.675, 1.797, 5.794], [0.287, 6.278, 5.246], [0.545, 6.102, 10.205], [7.378, 0.857, 3.007], [1.059, 2.214, 8.692], [3.018, 2.082, 0.558], [9.544, 8.424, 9.132], [1.748, 0.68, 3.622], [4.639, 5.906, 8.149], [6.992, 5.375, 8.822], [1.955, 4.918, 7.051], [3.342, 7.806, 5.901], [8.615, 3.22, 8.727], [1.254, 8.115, 3.657], [4.267, 6.838, 3.005], [6.838, 5.928, 3.076], [5.664, 3.178, 9.605], [8.468, 9.107, 6.635], [8.565, 6.932, 1.011], [3.074, 2.125, 5.267], [1.403, 5.353, 2.067], [0.75, 8.985, 6.393], [1.886, 7.291, 8.336], [3.873, 9.093, 3.766], [7.61, 3.607, 4.298], [9.537, 0.569, 8.132], [8.312, 1.158, 5.601], [4.983, 4.522, 4.823], [7.86, 5.768, 6.014], [1.708, 9.819, 9.112], [2.595, 5.768, 4.403], [0.223, 0.677, 0.754], [2.792, 4.784, 9.706], [9.63, 3.779, 6.561], [0.622, 8.518, 0.949], [9.856, 1.936, 3.207], [3.12, 9.722, 1.269], [4.263, 8.867, 8.663], [3.803, 10.282, 6.009], [3.061, 7.316, 0.518], [8.528, 7.561, 4.515], [9.676, 5.93, 7.833], [10.288, 3.394, 0.738], [5.777, 6.973, 0.398], [5.844, 7.307, 5.298], [6.396, 9.006, 2.239], [4.032, 3.424, 7.337], [6.718, 3.767, 7.007], [9.786, 9.734, 4.401], [6.905, 7.883, 7.956], [3.896, 1.12, 8.329], [4.442, 1.249, 2.968], [9.586, 5.189, 3.225]]}}, "structure_relaxed_by_dft": {"cubic_cell_side_angstrom": 10.383, "positions_angstrom": {"Al": [[0.458, 0.634, 9.376], [2.133, 5.838, 0.596], [5.57, 4.265, 8.225], [2.861, 7.512, 4.156], [7.465, 7.521, 6.232], [2.899, 5.833, 8.25], [8.27, 1.994, 4.015], [10.345, 8.028, 4.988], [2.137, 8.795, 0.117], [0.141, 7.043, 8.792], [4.114, 1.648, 6.641], [0.248, 5.174, 6.58], [9.129, 8.529, 0.512], [4.795, 8.79, 5.341], [4.01, 0.948, 1.371], [5.414, 6.075, 4.076], [0.934, 5.32, 3.773], [0.905, 1.989, 4.499], [8.045, 9.32, 8.439], [5.144, 10.379, 9.002], [5.952, 6.829, 8.957], [8.21, 5.53, 4.257], [7.408, 3.197, 10.075], [7.052, 6.077, 1.278], [9.796, 10.333, 6.243], [8.202, 4.683, 7.565], [6.26, 3.429, 5.395], [9.863, 2.368, 7.613], [3.448, 0.55, 4.179], [7.106, 0.222, 1.182], [6.824, 0.581, 6.314], [9.617, 1.992, 1.376]], "Hf": [[2.926, 2.785, 9.216], [7.726, 9.324, 3.727], [3.048, 4.142, 5.486], [4.611, 8.271, 1.674], [2.606, 9.033, 7.369], [0.523, 9.786, 2.577], [9.77, 5.175, 1.2]], "O": [[7.751, 4.504, 0.893], [6.613, 0.184, 8.008], [0.395, 1.456, 6.098], [7.735, 9.535, 10.236], [7.961, 1.778, 0.705], [1.242, 3.718, 4.527], [6.318, 9.683, 5.224], [8.956, 9.448, 2.063], [5.405, 0.326, 0.385], [5.657, 1.804, 5.786], [0.285, 6.28, 5.25], [0.557, 6.101, 10.197], [7.378, 0.852, 3.02], [1.057, 2.208, 8.683], [3.015, 2.074, 0.559], [9.544, 8.413, 9.128], [1.749, 0.669, 3.627], [4.635, 5.898, 8.139], [6.988, 5.379, 8.811], [1.95, 4.914, 7.05], [3.346, 7.798, 5.91], [8.607, 3.213, 8.721], [1.25, 8.112, 3.655], [4.25, 6.83, 2.994], [6.837, 5.923, 3.07], [5.664, 3.172, 9.601], [8.489, 9.078, 6.626], [8.564, 6.93, 1.016], [3.047, 2.116, 5.268], [1.405, 5.38, 2.074], [0.759, 8.994, 6.388], [1.885, 7.286, 8.318], [3.874, 9.088, 3.771], [7.612, 3.6, 4.297], [9.527, 0.559, 8.13], [8.307, 1.156, 5.611], [4.981, 4.525, 4.82], [7.857, 5.77, 6.011], [1.708, 9.816, 9.114], [2.594, 5.767, 4.415], [0.228, 0.679, 0.754], [2.798, 4.786, 9.706], [9.618, 3.778, 6.554], [0.613, 8.522, 0.96], [9.865, 1.922, 3.208], [3.129, 9.729, 1.269], [4.268, 8.868, 8.663], [3.799, 10.28, 6.009], [3.058, 7.323, 0.509], [8.532, 7.549, 4.494], [9.67, 5.92, 7.832], [10.289, 3.4, 0.731], [5.773, 6.97, 0.397], [5.845, 7.308, 5.269], [6.394, 8.991, 2.238], [4.025, 3.425, 7.333], [6.711, 3.767, 6.996], [9.773, 9.733, 4.4], [6.899, 7.885, 7.946], [3.902, 1.119, 8.33], [4.449, 1.252, 2.976], [9.586, 5.185, 3.228]]}}, "run_times": ["melt and quench on the learned potential PET-MAD-S 1.6 (with VASP's single points, to correct its pressure), 6 runs (101 atoms): 6,317 to 6,946 s each on 4 vCPUs (AMD EPYC).", "r²SCAN+rVV10 relaxation in VASP, 6 runs (101 atoms): 208 to 394 s each on 16 vCPUs (AMD EPYC, Intel Xeon).", "r²SCAN response to a field in VASP, 4 runs (101 atoms): 672 to 1,228 s each on 16 vCPUs (AMD EPYC).", "r²SCAN+rVV10 force constants in VASP, 4 runs (101 atoms): 427 to 691 s each on 16 vCPUs (AMD EPYC, Intel Xeon).", "r²SCAN+rVV10 elastic constants in VASP, 6 runs (101 atoms): 571 to 875 s each on 16 vCPUs (AMD EPYC, Intel Xeon).", "HSE06 levels in VASP, 4 runs (101 atoms): 159 to 255 s each on 16 vCPUs (AMD EPYC).", "r²SCAN optical spectrum in VASP, 4 runs (101 atoms): 338 to 576 s each on 16 vCPUs (AMD EPYC)."]}